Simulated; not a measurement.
{"formula": "K6CaCl8", "space_group": "Fm-3m", "property": "spin–orbit splittings at the band edges", "method": {"name": "r²SCAN with spin–orbit coupling", "program": "dft", "known_error": "In our tests on 11 semiconductors with no atom heavier than tellurium, r²SCAN's split-off energies were typically 5% under the measured ones (in Carrier and Wei, arXiv:cond-mat/0403409), while its gaps are usually too narrow, and its spin splittings have had only one test against measurement (Sakano et al., arXiv:1205.3005)."}, "notes": ["The bands, and so the gap, were made self-consistent with spin–orbit coupling, with no atom moved.", "The crystal has an inversion, which with time reversal keeps every level twofold, so no band's spins are split.", "The remaining notes are on the crystal's structure and ground state.", "The gap of a halide in r²SCAN+rVV10 is typically 25 to 35% too narrow, by our tests."], "structure": {"cell": {"a": 12.403}, "sites": [["K", "24d", 0, 0.25, 0.25], ["Ca", "4a", 0, 0, 0], ["Cl", "8c", 0.25, 0.25, 0.25], ["Cl", "24e", 0.2213, 0, 0]], "relaxed_in": "r²SCAN+rVV10", "starting_structure": "a guess, made by putting other elements into another crystal's structure, and relaxing or resizing it with learned potentials"}, "values": {"r²SCAN_gap_without_the_coupling_eV": 6.06, "r²SCAN_gap_with_the_coupling_eV": 6.02, "valence_top_at": "Γ", "conduction_bottom_at": "Γ", "valence_spin_splitting_meV": 0, "valence_spin_splitting_coefficient_α_eV_Å": 0, "conduction_spin_splitting_meV": 0, "conduction_spin_splitting_coefficient_α_eV_Å": 0}, "ground_state": {"method": "r²SCAN+rVV10", "program": "dft", "energy_above_hull_meV_per_atom": 9, "magnetic_order": "none"}, "notes_on_the_results": {"notes": ["Without the coupling, the valence edge at Γ is a threefold level. With it, the second pair of levels there lies under 1 meV lower than the first, and the third 122 meV lower. The closest fit to one threefold level has a split-off energy of 122 meV. That doesn't count as a value, since without the coupling another level lies only 255 meV beyond it, and may be among those pairs.", "Without the coupling, the conduction edge isn't a threefold level that lies clear of the other bands, so it gets no split-off energy."]}, "run_times": {"this_property": ["r²SCAN single point, 2 runs (15 atoms): 8 s (3×3×3 k-mesh) and 13 s (5×5×5 k-mesh) on 4 vCPUs (Intel Xeon).", "r²SCAN single point with band energies, 2 runs (15 atoms, 3×3×3 k-mesh): 9 s (bands at 2 k-points) and 19 s (bands at 22 k-points) on 4 vCPUs (Intel Xeon).", "r²SCAN+SOC single point with band energies (15 atoms, 3×3×3 k-mesh, with a search for the band edges over many further k-points): 15 s on 16 vCPUs (Intel Xeon).", "Together these used 7.3 vCPU-minutes."]}}